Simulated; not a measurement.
{"formula": "CsCd(NO2)3", "space_group": "R3", "property": "piezoelectric response", "method": {"name": "r²SCAN, from the Berry phases and stresses of strained cells, the Born charges and the vibrations at Γ, at 0 K", "program": "dft", "known_error": "In our tests of r²SCAN on three crystals like wurtzite, d₃₃ was 2 to 20% from the measured one, and a soft crystal's coefficients, or those whose electrons' and atoms' parts largely cancel, can be much further off."}, "notes": ["The coefficients are the independent ones of one domain, in Voigt's notation, with x along a and y in the plane of a and b. e is for a held strain, and d for a free crystal. Both change sign in the inverted crystal.", "The remaining notes are on the crystal's structure and ground state.", "The gap in r²SCAN is typically 20 to 30% too narrow, by our tests."], "caution": "The crystal's structure or ground state is in some doubt; see the notes after the results.", "values": {"largest_longitudinal_e_C_per_m2": 0.1, "largest_longitudinal_d_pC_per_N": 3.5, "largest_shear_d_pC_per_N": 6.9, "size_of_hydrostatic_d_pC_per_N": 0.9, "largest_longitudinal_g_mV_m_per_N": 61.5, "largest_thickness_coupling_k2_percent": 0.3, "largest_shear_thickness_coupling_k2_percent": 1.0, "largest_clamped_film_e31f_C_per_m2": 0.14, "largest_harvesting_figure_GPa": 0.33, "e_C_per_m2": {"e11": 0.09, "e14": 0.01, "e15": -0.01, "e22": 0.01, "e31": -0.05, "e33": 0.0}, "d_pC_per_N": {"d11": 3.4, "d14": -0.8, "d15": -0.5, "d22": 0.4, "d31": -1.0, "d33": 1.1}, "elastic_constants_GPa": {"C11": 53.7, "C12": 26.5, "C13": 25.8, "C33": 51.3, "C44": 15.9, "C14": 2.8, "C15": -0.5}}, "structure": {"cell": {"a": 7.731, "c": 9.396}, "sites": [["Cs", "3a", 0, 0, 0], ["Cd", "3a", 0, 0, 0.4632], ["N", "9b", 0.1776, 0.3869, 0.3056], ["O", "9b", 0.0098, 0.2348, 0.2854], ["O", "9b", 0.1042, 0.7253, 0.4077]], "relaxed_in": "r²SCAN", "starting_structure": "a measured one from the Crystallography Open Database"}, "ground_state": {"method": "r²SCAN", "program": "dft", "energy_above_hull_meV_per_atom": 101, "magnetic_order": "none"}, "notes_on_the_results": {"notes": ["The longitudinal e is largest in size along (x, y, z) = (0.52, 0.82, 0.24), at −0.10 C/m². Of that, +0.15 comes from the electrons with the atoms held, and −0.25 from the atoms' shifts, to which the vibration at 1293 cm⁻¹ (60% N and 40% O, by kinetic energy) gives −0.15.", "A plate's most nearly longitudinal thickness vibration has a coupling k² of up to 0.3%, with the plate's normal along (x, y, z) = (−0.97, 0.00, 0.23). Along it, the static permittivity with the cell held is 6.4, and the stiffness against stretching is 55 GPa. A shear thickness vibration's k² is up to 1.0%, with the normal along (x, y, z) = (0.84, 0.54, 0.09). Its motion is along (x, y, z) = (−0.52, 0.85, −0.09), with an e of 0.09 C/m² in size and a stiffness at zero field of 13.1 GPa. The static permittivity along that normal is 6.4.", "In a film that its substrate holds in the plane, the transverse coefficient e₃₁,f, which is the charge on its faces for a stretch in the plane, is up to 0.14 C/m² in size, with the film's normal along (x, y, z) = (−0.48, 0.87, 0.08). With that normal, e₃₁,f is −0.14 C/m² for a stretch along (x, y, z) = (0.88, 0.48, 0.02), against −0.04 for one across that. Of the −0.14, +0.29 comes from the electrons with the atoms held, and −0.43 from the atoms' shifts, to which the vibration at 1293 cm⁻¹ (60% N and 40% O, by kinetic energy) gives −0.23. The harvesting figure e₃₁,f²/ε is up to 0.33 GPa, with the normal along (x, y, z) = (−0.48, 0.87, 0.09), where the film's relative permittivity is 6.4.", "In size, the largest longitudinal d is 3.5 pC/N, along (x, y, z) = (0.53, 0.84, 0.13). The largest voltage coefficient g of a plate with electrodes on its faces, which is d over the free crystal's permittivity, both along its normal, is 61.5 mV m/N, along (x, y, z) = (0.52, 0.84, 0.14). The largest shear coefficient of any cut is 6.9 pC/N in size, with the field along (x, y, z) = (0.88, 0.47, 0.05), and the shear in a plane that contains the field. The hydrostatic coefficient, which is the polarisation that an equal pressure on all sides gives, is 0.9 pC/N in size. For a field along the polar axis, in whichever sense gives the larger result, the least of the three principal strain coefficients is −1.0 pC/N.", "The remaining notes are on the crystal's structure and ground state.", "Learned potentials relaxed some other structures of this formula and put them higher, and DFT didn't calculate them, so one may still be lower."]}, "run_times": {"this_property": ["r²SCAN DFPT Γ-point phonons, permittivity and Born charges with their ground state (11 atoms, 108 k-points, further k-points of its own for the field's response): 19 s on 16 vCPUs (AMD EPYC).", "r²SCAN single point with Berry-phase polarisation, 5 runs (11 atoms, 5×5×5 k-mesh): 9 to 18 s each on 4 vCPUs (AMD EPYC), summing to 74 s.", "Together these used 10 vCPU-minutes."]}}